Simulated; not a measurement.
{"formula": "ZrAsO4", "space_group": "Cm", "property": "elastic stiffness", "method": {"name": "r²SCAN, from the stresses under strains of about 1% with the atoms relaxed, at 0 K", "program": "dft", "known_error": "In our tests of r²SCAN on semiconductors and insulators without moments, the bulk modulus was typically 6% from the measured one (167 crystals), and the shear modulus 4%, mostly too high (57)."}, "notes": ["The constants are the independent ones, in Voigt's notation, with x along a and y in the plane of a and b.", "The first three moduli are a polycrystal's, as Hill's means of Reuss's and Voigt's bounds, and they give the sound speeds and the Debye temperature. The hydrostatic bulk modulus is a single crystal's, in the limit of zero pressure. The minimum conductivity is Cahill's estimate of what vibrations alone would carry in the same solid fully disordered, at high temperature, and isn't the crystal's.", "An elastically stable crystal can still have unstable vibrations.", "The remaining notes are on the crystal's structure and ground state.", "The gap in r²SCAN is typically 20 to 30% too narrow, by our tests."], "values": {"bulk_modulus_GPa": 70.9, "shear_modulus_GPa": 41.3, "young_modulus_GPa": 104, "poisson_ratio": 0.26, "elastically_stable": true, "elastic_constants_GPa": {"C11": 132, "C12": 39.9, "C13": 33.4, "C22": 227, "C23": 40.4, "C33": 116, "C44": 35.0, "C55": 28.9, "C66": 45.7, "C15": -3.5, "C25": -13.3, "C35": -24.5, "C46": -11.0}, "density_g_per_cm3": 4.28, "hydrostatic_bulk_modulus_GPa": 63.7, "bulk_modulus_bounds_GPa": [63.7, 78.0], "shear_modulus_bounds_GPa": [36.6, 46.0], "universal_anisotropy_index": 1.5, "bulk_over_shear_modulus": 1.72, "young_moduli_along_x_y_z_GPa": [117, 205, 86.1], "linear_compressibilities_along_x_y_z_per_TPa": [4.98, 2.59, 8.12], "longitudinal_sound_speed_km_per_s": 5.42, "transverse_sound_speed_km_per_s": 3.11, "mean_sound_speed_km_per_s": 3.45, "debye_temperature_K": 418, "minimum_lattice_thermal_conductivity_W_per_m_K": 1.1}, "structure": {"cell": {"a": 8.721, "b": 6.669, "c": 6.525, "beta": 109.68}, "sites": [["Zr", "2a", 0, 0, 0], ["Zr", "2a", 0.4659, 0, 0.1937], ["As", "2a", 0.5447, 0, 0.7677], ["As", "2a", 0.9133, 0, 0.4271], ["O", "2a", 0.0278, 0, 0.689], ["O", "2a", 0.238, 0, 0.1572], ["O", "2a", 0.7157, 0, 0.3925], ["O", "2a", 0.7508, 0, 0.8863], ["O", "4b", 0.4712, 0.3129, 0.2909], ["O", "4b", 0.4924, 0.1815, 0.9395]], "relaxed_in": "r²SCAN", "starting_structure": "a calculated one from the Open Quantum Materials Database"}, "ground_state": {"method": "r²SCAN", "program": "dft", "energy_above_hull_meV_per_atom": 45, "magnetic_order": "none"}, "run_times": {"this_property": ["r²SCAN relaxation in a fixed cell for the elastic constants, 9 runs (12 atoms, 147 k-points): from 12 s (4 steps) to 39 s (8 steps) on 16 vCPUs (AMD EPYC), summing to 3.7 min."]}}